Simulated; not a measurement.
{"formula": "SrZn2Ga", "space_group": "Amm2", "property": "plasma frequency and Fermi velocity", "method": {"name": "r²SCAN", "program": "The DFT code and BoltzTraP2 26.3.1", "known_error": "In our tests on 28 metals, its plasma frequencies missed the measured ones by 13% in the median and were mostly too high, most of all in the magnets Fe and FeSn, at 1.7 and 2.6 times the measured."}, "notes": ["BoltzTraP2 interpolated the bands from 551 irreducible k-points. The sums over the Fermi surface are at 300 K, without spin–orbit coupling. The plasma frequency is Drude's, unscreened. All electrons are taken to have one mean free path λ, which isn't calculated. Correlations that make electrons heavier are left out."], "structure": {"cell": {"a": 7.137, "b": 4.176, "c": 11.686}, "sites": [["Sr", "2a", 0, 0, 0], ["Sr", "2b", 0.5, 0, 0.1051], ["Zn", "2a", 0, 0, 0.2782], ["Zn", "2b", 0.5, 0, 0.8202], ["Zn", "4c", 0.1838, 0, 0.7216], ["Ga", "4c", 0.3135, 0, 0.3911]], "relaxed_in": "r²SCAN", "starting_structure": "a calculated one from the Alexandria database"}, "values": {"plasma_frequency_eV": 4.25, "rms_fermi_velocity_1e5_m_per_s": 6.41, "resistivity_times_mean_free_path_1e-16_ohm_m2": 18.8, "lowest_plasma_frequency_eV": 3.8, "highest_plasma_frequency_eV": 4.7, "resistivity_times_mean_free_path_along_best_axis_1e-16_ohm_m2": 15.9, "resistivity_times_mean_free_path_along_worst_axis_1e-16_ohm_m2": 21.0}, "ground_state": {"method": "r²SCAN", "program": "dft", "energy_above_hull_meV_per_atom": 74, "magnetic_order": "none"}, "notes_on_the_results": {"notes": ["The plasma frequency is 4.70 eV along b, 4.21 along a and 3.80 along c, with a root mean square of 4.25. On their own k-mesh, these sums have 0.37 states per eV and atom at the Fermi level.", "The resistivity times λ is 15.9 × 10⁻¹⁶ Ω m² along b, 20.5 along a and 21.0 along c, with a harmonic mean of 18.8."]}, "run_times": {"this_property": ["r²SCAN single point with band energies (8 atoms, 300 k-points, bands at 88 k-points): 40 s on 4 vCPUs (Intel Xeon).", "r²SCAN single point with band energies, 4 runs (8 atoms, 300 k-points): from 9 s (bands at 228 k-points) to 17 s (bands at 320 k-points) on 16 vCPUs (AMD EPYC), summing to 53 s.", "BoltzTraP2, band interpolation and Boltzmann transport, 3 runs (8 atoms, 5 bands): from 6 s (88 irreducible k-points) to 9 s (551 irreducible k-points) on 4 vCPUs (AMD EPYC), summing to 22 s.", "Together these used 18 vCPU-minutes."]}}